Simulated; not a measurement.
{"formula": "BaBeTh2N4", "space_group": "Cmcm", "property": "effective masses", "method": {"name": "r²SCAN without spin–orbit coupling or phonons, as the bare bands' conductivity masses, averaged over each edge's carriers at 300 K", "program": "The DFT code and BoltzTraP2 26.3.1", "known_error": "We have no test on the bands of thorium, whose masses depend strongly on the functional."}, "notes": ["A carrier's mass is the harmonic mean over directions.", "The distance to the next band is the least at one k-point, among the states within 0.1 eV of the edge.", "In reality an actinide's 5f bands are much changed by spin–orbit coupling and by correlation, which are left out, so the figures for any edge that is made of them are only a rough guide.", "Coordinates of k are in the reciprocal axes of the conventional cell.", "The remaining notes are on the crystal's structure and ground state.", "The gap in r²SCAN is typically 20 to 30% too narrow, by our tests.", "With spin–orbit coupling a gap in r²SCAN is usually too narrow, so it needn't be nearer the real one than the gap without."], "values": {"electron_mass_mₑ": 0.54, "electron_masses_by_direction_mₑ": {"along a": 0.36, "along b": 0.6, "along c": 0.9}, "electron_density_of_states_mass_mₑ": 0.57, "effective_density_of_conduction_states_at_300_K_per_cm3": 1.1e+19, "conduction_bottom_at": "zone-boundary point k = (0, 1, 0)", "distance_to_the_next_conduction_band_eV": 0.5, "hole_mass_mₑ": 1.9, "hole_masses_by_direction_mₑ": {"along a": 0.94, "along b": 2.8, "along c": 6.7}, "hole_density_of_states_mass_mₑ": 5.5, "effective_density_of_valence_states_at_300_K_per_cm3": 3.2e+20, "valence_top_at": "zone-boundary point k = (0.5, 0.5, 0.5)", "distance_to_the_next_valence_band_eV": 0.0}, "structure": {"cell": {"a": 3.704, "b": 12.376, "c": 11.62}, "sites": [["Ba", "4c", 0, 0.0937, 0.25], ["Be", "4c", 0, 0.8072, 0.25], ["Th", "8f", 0, 0.3671, 0.0579], ["N", "4a", 0, 0, 0], ["N", "4c", 0, 0.4112, 0.25], ["N", "8f", 0, 0.2505, 0.6199]], "relaxed_in": "r²SCAN", "starting_structure": "a calculated one from the Alexandria database"}, "ground_state": {"method": "r²SCAN", "program": "dft", "energy_above_hull_meV_per_atom": 7, "magnetic_order": "none"}, "notes_on_the_results": {"notes": ["Two bands meet at the valence top, to within 5 meV."]}, "run_times": {"this_property": ["r²SCAN single point with band energies, 6 runs (16 atoms, 48 k-points): from 8 s (bands at 50 k-points) to 21 s (bands at 253 k-points) on 16 vCPUs, summing to 93 s.", "r²SCAN single point with band energies (16 atoms, 48 k-points, bands at 1 k-point): 23 s on 4 vCPUs (Intel Xeon).", "BoltzTraP2, band interpolation and Boltzmann transport (16 atoms, 8 bands, 541 irreducible k-points): 22 s on 4 vCPUs (AMD EPYC).", "Together these used 28 vCPU-minutes."]}}